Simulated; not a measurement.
{"formula": "V5NiPt4", "space_group": "P4/mmm", "property": "magnetic moments under pressure", "method": {"name": "r²SCAN, from cells of slightly less and more volume with the shape and atoms relaxed, at 0 K", "program": "dft", "known_error": "In our tests of r²SCAN on three strongly magnetic metals, the net moment's fall with pressure was within 12% of the measured one in two of them, but three times too small in YFe₂, and in 29 crystals whose d ln m/d ln V was 1 or more, another meta-GGA found no magnetic order in half, and typically differed by a factor of two in the rest."}, "notes": ["r²SCAN can give V, Cr or Mn moments that are too large, or that the real metal lacks, and may then make it far too soft. In one test, on ten metals in which a third or more of the atoms were of those elements and had at least 1 μB, three bulk moduli were 24 to 43% below the measured ones, and the rest within 18%.", "The values leave out spin–orbit coupling.", "The remaining notes are on the crystal's structure and ground state.", "r²SCAN can give a metal moments that are too large, or that the real one lacks, and can choose the wrong order."], "values": {"log_moment_slope_with_log_volume": 4.85, "hydrostatic_bulk_modulus_GPa": 211}, "structure": {"cell": {"a": 2.691, "c": 19.024}, "sites": [["V", "1a", 0, 0, 0], ["V", "2g", 0, 0, 0.2048], ["V", "2g", 0, 0, 0.4097], ["Ni", "1d", 0.5, 0.5, 0.5], ["Pt", "2h", 0.5, 0.5, 0.1023], ["Pt", "2h", 0.5, 0.5, 0.3061]], "relaxed_in": "r²SCAN", "starting_structure": "a calculated one from the Alexandria database"}, "ground_state": {"method": "r²SCAN", "program": "dft", "energy_above_hull_meV_per_atom": 66, "magnetic_order": "ferrimagnetic"}, "notes_on_the_results": {"notes": ["With 2% less and more volume (steps of 0.02 in ln V), and the shape and atoms relaxed, in the same magnetic order, the pressure changes by +4.45 and −4.00 GPa, which is a bulk modulus of 211 GPa. Each 1% of volume changes a by 0.37% and c by 0.27%.", "The integral of the spin density's size, which is 0.64 μB per atom, changes by −9.97% when squeezed and by +9.45% when stretched, so d ln m/d ln V is 4.85. The net moment changes by −0.035 and +0.009 μB per formula unit."]}, "run_times": {"this_property": ["r²SCAN relaxation in a fixed cell, 5 runs (20 atoms, 324 k-points, spin-polarised): from 66 s (1 step) to 2.9 min (3 steps) on 16 vCPUs (Intel Xeon), summing to 8.7 min."]}}